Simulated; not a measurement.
{"material": "Hf₂Ga₃ on 3C-SiC(001)", "family": "contacts to silicon carbide", "design": {"semiconductor": "3C-SiC", "face": "(001)", "contact": "Hf2Ga3"}, "name": "Hf₂Ga₃ on 3C-SiC(001)", "semiconductor": "3C-SiC", "semiconductor_face": "(001)", "contact": "Hf2Ga3", "contact_structure": "relaxed from COD 1522706", "contact_space_group": "Fdd2", "spin": "none, so any magnetic order is left out", "terminating_element": null, "segregated_element": null, "method": "Periodic cells of alternating semiconductor and contact, each with two interfaces and its own orientation of the contact, which takes the strain. The learned potential PET-MAD chose each cell's endings and arrangement. Our DFT code then relaxed all but the semiconductor's middle in r²SCAN (PAW, 480 eV). A barrier joins r²SCAN's Fermi level to the bulk's HSE06 band edges through the electrostatic potential in that middle, with spin–orbit coupling in the valence edge. It and the interface energy are means of the cell's two interfaces. The interface energy is against the bulk semiconductor and the strained contact, whose strain energy is the learned potential's, at the chemical potentials given, which are in the middle of any range that is left free, and against the pure element for any added atoms. That with no reservoir has each cell at the potentials that favour it least, of those that the two crystals allow. A relaxation has settled once its forces are under 0.12 eV/Å and the next step promises under 0.03 eV, or once they are under 0.35 eV/Å and two steps have gained under 0.03 eV.", "check_against_measurements": {"summary": "This method failed its comparison with measurements on such contacts. Against 8 published barriers of cleanly laid or reacted contacts on bare 6H-SiC, it was 0.39 eV off (root mean square), and 0.18 eV too high on average. Seven more, on oxygen-covered 3C-SiC, were 0.71 eV too low. Over all 15, the difference between two contacts was 0.51 eV off, which is worse than the 0.41 eV of predicting none, and had the right sign in only 12 of 23 pairs that differ by 0.2 eV or more. Most compounds, and interface energies, are unchecked. The calculated gaps are 0.11 to 0.14 eV under the measured ones in Hara's thesis (Kyoto University). So these values are this method's, and aren't known to be a real contact's.", "properties": {}}, "notes": ["every interface is clean and at 0 K; the search lets the outer 3 to 4 Å of each crystal mix, which for a reactive metal can take up most or all of the contact, as that may be only 11 Å thick", "the search is short and can miss the lowest arrangement, and the barriers have no image lowering or band bending", "the k-mesh is shifted to leave out the zone's centre, so states at a band's very edge aren't sampled; a negative barrier means that the Fermi level lies in the band, and its size is rough", "VASP supplied the band edges' small steps from the k-mesh to the true extrema, and the spin–orbit shift"], "electron_barrier_eV": 0.42, "hole_barrier_eV": 1.8, "hse06_band_gap_eV": 2.22, "interface_energy_J_per_m2": 2.17, "interface_energy_with_no_reservoir_J_per_m2": 2.63, "values_are": "means over the cells", "cells_without_a_result": 0, "barrier_standard_error_eV": 0.19, "barrier_standard_error_is": "from the 0.27 eV by which such a contact's cells usually scatter", "chemical_potentials_against_the_elements_eV": {"Si": -0.36, "C": -0.36, "Hf": -0.7, "Ga": -0.47}, "cells": [{"contact_face": "(111)", "contact_strains_percent": [4.1, -6.7], "area_angstrom2": 75.8, "formula": "C78Ga39Hf30Si80", "electron_barrier_eV": 0.37, "hole_barrier_eV": 1.85, "interface_energy_J_per_m2": 2.16, "k_mesh": [4, 2, 1], "largest_force_eV_per_angstrom": 0.077, "relaxation_settled": true, "thickest_mixed_layer_angstrom": 0.0, "contact_atoms": 69, "contact_atoms_over_3.6_angstrom_from_the_semiconductors": 48, "structure_from_the_learned_potential": {"lattice_angstrom": [[6.157, 3.079, 0.0], [-6.157, 9.236, 0.0], [0.307, 0.595, 37.954]], "species": ["Ga", "Ga", "Hf", "Hf", "Ga", "Ga", "Ga", "Ga", "Hf", "Ga", "Hf", "Ga", "Hf", "Hf", "Hf", "Ga", "Ga", "Hf", "Si", "Si", "Si", "Si", "Si", "Si", "Si", "Si", "C", "C", "C", "C", "C", "C", "C", "C", "Si", "Si", "Si", "Si", "Si", "Si", "Si", "Si", "C", "C", "C", "C", "C", "C", "C", "C", "Si", "Si", "Si", "Si", "Si", "Si", "Si", "Si", "C", "C", "C", "C", "C", "C", "C", "C", "Si", "Si", "Si", "Si", "Si", "Si", "Si", "Si", "C", "C", "C", "C", "C", "C", "C", "C", "Si", "Si", "Si", "Si", "Si", "Si", "Si", "Si", "C", "C", "C", "C", "C", "C", "C", "C", "Si", "Si", "Si", "Si", "Si", "Si", "Si", "Si", "C", "C", "C", "C", "C", "C", "C", "C", "Si", "Si", "Si", "Si", "Si", "Si", "Si", "Si", "C", "C", "C", "C", "C", "C", "C", "C", "Si", "Si", "Si", "Si", "Si", "Si", "Si", "Si", "C", "C", "C", "C", "C", "C", "C", "C", "Si", "Si", "Si", "Si", "Si", "Si", "Si", "Si", "C", "C", "C", "C", "C", "C", "C", "C", "Si", "Si", "Si", "Si", "Si", "Si", "Si", "Si", "C", "C", "C", "C", "C", "C", "Ga", "Ga", "Hf", "Hf", "Hf", "Hf", "Ga", "Hf", "Hf", "Ga", "Ga", "Ga", "Ga", "Hf", "Ga", "Ga", "Ga", "Hf", "Ga", "Hf", "Hf", "Ga", "Ga", "Hf", "Hf", "Hf", "Hf", "Ga", "Ga", "Ga", "Ga", "Ga", "Ga", "Hf", "Hf", "Ga", "Ga", "Ga", "Ga", "Hf", "Hf", "Ga", "Ga", "Hf", "Hf", "Hf", "Hf", "Ga", "Ga", "Ga", "Ga"], "cartesian_positions_angstrom": [[-1.678, 8.714, -15.038], [1.308, 4.044, -14.942], [2.276, 1.311, -14.958], [-0.887, 5.944, -14.861], [-3.617, 6.0, -14.804], [-1.95, 3.242, -14.669], [-0.379, 1.197, -14.53], [-5.296, 8.021, -14.413], [0.447, 8.525, -13.018], [1.333, 5.779, -12.92], [3.445, 4.102, -12.993], [-1.567, 10.507, -12.921], [-3.071, 7.902, -12.763], [-2.919, 4.541, -12.611], [-0.022, 3.33, -12.435], [2.178, 1.579, -12.388], [-0.947, 6.26, -12.164], [-6.066, 9.23, -11.668], [1.746, 4.587, -10.433], [4.356, 4.673, -10.424], [1.756, 7.719, -10.404], [-4.371, 7.614, -10.383], [-1.872, 10.76, -10.351], [-1.781, 7.714, -10.319], [-1.738, 4.623, -10.275], [1.8, 1.595, -10.127], [1.545, 6.155, -9.333], [4.642, 3.104, -9.322], [-4.654, 9.194, -9.276], [-1.549, 9.242, -9.265], [1.558, 9.213, -9.255], [-1.542, 3.073, -9.247], [-1.557, 6.178, -9.22], [1.556, 3.141, -9.183], [0.012, 6.165, -8.206], [0.006, 9.24, -8.2], [-0.016, 12.306, -8.179], [3.064, 6.162, -8.166], [-0.008, 3.089, -8.166], [-3.084, 9.223, -8.158], [3.11, 3.11, -8.148], [-3.086, 6.154, -8.128], [0.005, 7.701, -7.104], [-0.006, 10.773, -7.099], [0.0, 1.536, -7.096], [-3.072, 10.779, -7.093], [-0.004, 4.631, -7.092], [3.09, 4.634, -7.07], [3.072, 7.69, -7.068], [-3.087, 7.701, -7.067], [-1.532, 7.698, -5.993], [1.539, 1.541, -5.994], [1.535, 4.622, -5.99], [-1.535, 10.771, -5.99], [1.532, 7.697, -5.988], [-1.538, 4.622, -5.987], [-4.627, 7.699, -5.985], [4.625, 4.624, -5.983], [4.618, 3.078, -4.905], [-1.535, 3.082, -4.899], [1.536, 6.159, -4.901], [1.535, 9.238, -4.901], [-4.62, 9.239, -4.904], [1.538, 3.079, -4.906], [-1.539, 6.161, -4.903], [-1.538, 9.236, -4.903], [0.0, 9.236, -3.81], [0.0, 0.0, -3.81], [3.079, 3.079, -3.81], [3.079, 6.157, -3.81], [-3.079, 6.157, -3.81], [-3.079, 9.236, -3.81], [0.0, 3.079, -3.81], [0.0, 6.157, -3.81], [0.0, 10.775, -2.721], [0.0, 1.539, -2.721], [3.079, 4.618, -2.721], [3.079, 7.696, -2.721], [-3.079, 7.696, -2.721], [3.079, 1.539, -2.721], [0.0, 4.618, -2.721], [0.0, 7.696, -2.721], [1.539, 7.696, -1.633], [-4.618, 7.696, -1.633], [-1.539, 10.775, -1.633], [4.618, 4.618, -1.633], [-1.539, 4.618, -1.633], [-1.539, 7.696, -1.633], [1.539, 1.539, -1.633], [1.539, 4.618, -1.633], [1.539, 9.236, -0.544], [-4.618, 9.236, -0.544], [4.618, 3.079, -0.544], [-1.539, 3.079, -0.544], [-1.539, 6.157, -0.544], [-1.539, 9.236, -0.544], [1.539, 3.079, -0.544], [1.539, 6.157, -0.544], [3.079, 6.157, 0.544], [-3.079, 6.157, 0.544], [0.0, 9.236, 0.544], [0.0, 0.0, 0.544], [0.0, 3.079, 0.544], [0.0, 6.157, 0.544], [-3.079, 9.236, 0.544], [3.079, 3.079, 0.544], [3.079, 7.696, 1.633], [-3.079, 7.696, 1.633], [0.0, 10.775, 1.633], [0.0, 1.539, 1.633], [0.0, 4.618, 1.633], [0.0, 7.696, 1.633], [3.079, 1.539, 1.633], [3.079, 4.618, 1.633], [4.618, 4.618, 2.721], [-1.539, 4.618, 2.721], [1.539, 7.696, 2.721], [-4.618, 7.696, 2.721], [1.539, 1.539, 2.721], [1.539, 4.618, 2.721], [-1.539, 7.696, 2.721], [-1.539, 10.775, 2.721], [-1.539, 3.079, 3.81], [-1.539, 6.157, 3.81], [1.539, 9.236, 3.81], [-4.618, 9.236, 3.81], [1.539, 3.079, 3.81], [1.539, 6.157, 3.81], [-1.539, 9.236, 3.81], [4.618, 3.079, 3.81], [-0.004, -0.001, 4.898], [-0.002, 3.074, 4.899], [3.081, 6.158, 4.901], [-3.074, 6.157, 4.898], [-3.078, 9.228, 4.899], [3.082, 3.077, 4.902], [0.001, 6.159, 4.897], [-0.003, 9.234, 4.892], [-0.002, 7.701, 5.984], [-0.011, 10.772, 5.981], [0.006, 4.613, 5.987], [-3.068, 4.618, 5.993], [3.074, 1.532, 5.993], [-3.077, 7.692, 5.997], [-0.012, 1.536, 6.0], [3.09, 4.619, 6.001], [1.546, 4.619, 7.068], [1.539, 7.719, 7.068], [-4.634, 7.676, 7.069], [1.53, 1.524, 7.071], [-1.524, 4.625, 7.076], [-1.542, 10.75, 7.078], [-1.529, 7.698, 7.084], [4.618, 4.616, 7.107], [1.531, 6.165, 8.122], [-4.627, 9.22, 8.147], [1.538, 3.066, 8.159], [-1.529, 6.15, 8.168], [1.525, 9.241, 8.174], [4.585, 3.058, 8.182], [-1.513, 9.231, 8.199], [-1.503, 3.093, 8.211], [3.055, 6.284, 9.214], [-0.025, 12.17, 9.23], [-3.076, 6.21, 9.246], [-3.068, 9.227, 9.241], [0.011, 6.166, 9.259], [3.027, 2.94, 9.293], [0.074, 3.186, 9.316], [0.02, 9.205, 9.374], [2.985, 7.781, 10.31], [-3.038, 7.688, 10.379], [-0.03, 7.642, 10.398], [2.871, 1.45, 10.418], [0.045, 10.744, 10.407], [0.261, 4.683, 10.426], [3.375, 4.667, 11.088], [-0.391, 1.495, 11.266], [-4.481, 8.917, 11.483], [-1.5, 4.243, 11.59], [1.374, 6.434, 11.61], [-1.604, 11.276, 11.698], [-3.808, 6.016, 11.854], [-1.46, 7.802, 12.014], [1.511, 3.101, 12.154], [-0.402, 5.708, 13.706], [-3.381, 10.259, 13.774], [-3.904, 7.602, 13.898], [-0.803, 2.92, 13.9], [0.197, 0.318, 14.181], [3.71, 3.37, 14.122], [0.611, 7.95, 14.1], [-0.841, 10.003, 14.121], [-2.898, 4.901, 14.31], [2.148, 5.368, 14.153], [-1.615, 7.511, 15.752], [1.469, 2.87, 15.724], [-3.791, 9.238, 16.088], [-0.669, 4.642, 16.064], [1.027, 9.853, 16.221], [4.075, 5.284, 16.222], [-1.858, 11.098, 16.676], [1.222, 6.534, 16.703], [0.086, 0.737, 16.898], [-2.931, 5.355, 16.994], [2.248, 4.218, 17.965], [-0.809, 8.834, 17.999], [2.075, 1.531, 18.333], [-0.949, 6.158, 18.381], [-0.186, 3.307, 18.605], [-3.256, 7.919, 18.64], [0.233, 11.039, 18.732], [3.304, 6.377, 18.786], [4.656, 3.825, 18.881], [1.592, 8.438, 18.908], [-2.03, 10.552, 20.207], [1.079, 5.991, 20.347], [2.066, 3.225, 20.449], [-1.051, 7.827, 20.498], [0.693, 0.778, 20.708], [-2.367, 5.339, 20.705], [3.912, 4.962, 21.375], [0.803, 9.682, 21.278], [-0.211, 3.696, 21.292], [-3.357, 8.454, 21.403], [1.974, 7.364, 22.589], [5.09, 2.625, 22.366]]}, "structure_relaxed_in_r2scan": {"lattice_angstrom": [[6.157, 3.079, 0.0], [-6.157, 9.236, 0.0], [0.376, 0.587, 37.991]], "species": ["Ga", "Ga", "Hf", "Hf", "Ga", "Ga", "Ga", "Ga", "Hf", "Ga", "Hf", "Ga", "Hf", "Hf", "Hf", "Ga", "Ga", "Hf", "Si", "Si", "Si", "Si", "Si", "Si", "Si", "Si", "C", "C", "C", "C", "C", "C", "C", "C", "Si", "Si", "Si", "Si", "Si", "Si", "Si", "Si", "C", "C", "C", "C", "C", "C", "C", "C", "Si", "Si", "Si", "Si", "Si", "Si", "Si", "Si", "C", "C", "C", "C", "C", "C", "C", "C", "Si", "Si", "Si", "Si", "Si", "Si", "Si", "Si", "C", "C", "C", "C", "C", "C", "C", "C", "Si", "Si", "Si", "Si", "Si", "Si", "Si", "Si", "C", "C", "C", "C", "C", "C", "C", "C", "Si", "Si", "Si", "Si", "Si", "Si", "Si", "Si", "C", "C", "C", "C", "C", "C", "C", "C", "Si", "Si", "Si", "Si", "Si", "Si", "Si", "Si", "C", "C", "C", "C", "C", "C", "C", "C", "Si", "Si", "Si", "Si", "Si", "Si", "Si", "Si", "C", "C", "C", "C", "C", "C", "C", "C", "Si", "Si", "Si", "Si", "Si", "Si", "Si", "Si", "C", "C", "C", "C", "C", "C", "C", "C", "Si", "Si", "Si", "Si", "Si", "Si", "Si", "Si", "C", "C", "C", "C", "C", "C", "Ga", "Ga", "Hf", "Hf", "Hf", "Hf", "Ga", "Hf", "Hf", "Ga", "Ga", "Ga", "Ga", "Hf", "Ga", "Ga", "Ga", "Hf", "Ga", "Hf", "Hf", "Ga", "Ga", "Hf", "Hf", "Hf", "Hf", "Ga", "Ga", "Ga", "Ga", "Ga", "Ga", "Hf", "Hf", "Ga", "Ga", "Ga", "Ga", "Hf", "Hf", "Ga", "Ga", "Hf", "Hf", "Hf", "Hf", "Ga", "Ga", "Ga", "Ga"], "cartesian_positions_angstrom": [[-1.685, 8.684, -15.03], [1.335, 4.042, -14.976], [2.274, 1.249, -14.924], [-0.844, 5.9, -14.874], [-3.58, 6.011, -14.84], [-1.987, 3.272, -14.668], [-0.424, 1.232, -14.593], [-5.321, 8.022, -14.488], [0.458, 8.651, -12.963], [1.317, 5.862, -12.961], [3.451, 4.156, -12.94], [-1.598, 10.538, -13.035], [-3.134, 7.936, -12.765], [-2.92, 4.589, -12.597], [-0.006, 3.449, -12.496], [2.234, 1.67, -12.358], [-0.972, 6.356, -12.234], [-6.042, 9.248, -11.859], [1.71, 4.562, -10.458], [4.378, 4.649, -10.427], [1.763, 7.729, -10.404], [-4.374, 7.645, -10.39], [-1.779, 10.784, -10.367], [-1.794, 7.709, -10.342], [-1.718, 4.596, -10.304], [1.72, 1.562, -10.146], [1.549, 6.146, -9.338], [4.612, 3.1, -9.278], [-4.637, 9.188, -9.238], [-1.549, 9.243, -9.27], [1.561, 9.229, -9.256], [-1.546, 3.055, -9.245], [-1.556, 6.163, -9.238], [1.556, 3.117, -9.183], [0.013, 6.157, -8.218], [0.01, 9.239, -8.2], [-0.021, 12.302, -8.166], [3.059, 6.151, -8.172], [-0.01, 3.081, -8.165], [-3.069, 9.221, -8.142], [3.088, 3.099, -8.126], [-3.08, 6.147, -8.134], [0.008, 7.696, -7.107], [-0.006, 10.767, -7.085], [-0.003, 1.533, -7.082], [-3.073, 10.771, -7.072], [-0.005, 4.626, -7.092], [3.08, 4.63, -7.058], [3.072, 7.684, -7.07], [-3.077, 7.692, -7.061], [-1.526, 7.692, -5.993], [1.535, 1.537, -5.988], [1.528, 4.62, -5.988], [-1.533, 10.768, -5.983], [1.532, 7.695, -5.992], [-1.537, 4.619, -5.991], [-4.624, 7.694, -5.985], [4.622, 4.624, -5.981], [4.618, 3.078, -4.9], [-1.535, 3.082, -4.897], [1.535, 6.158, -4.899], [1.537, 9.234, -4.9], [-4.619, 9.235, -4.899], [1.536, 3.077, -4.902], [-1.538, 6.156, -4.901], [-1.535, 9.231, -4.899], [0.0, 9.236, -3.81], [0.0, 0.0, -3.81], [3.079, 3.079, -3.81], [3.079, 6.157, -3.81], [-3.079, 6.157, -3.81], [-3.079, 9.236, -3.81], [0.0, 3.079, -3.81], [0.0, 6.157, -3.81], [0.0, 10.775, -2.721], [0.0, 1.539, -2.721], [3.079, 4.618, -2.721], [3.079, 7.696, -2.721], [-3.079, 7.696, -2.721], [3.079, 1.539, -2.721], [0.0, 4.618, -2.721], [0.0, 7.696, -2.721], [1.539, 7.696, -1.633], [-4.618, 7.696, -1.633], [-1.539, 10.775, -1.633], [4.618, 4.618, -1.633], [-1.539, 4.618, -1.633], [-1.539, 7.696, -1.633], [1.539, 1.539, -1.633], [1.539, 4.618, -1.633], [1.539, 9.236, -0.544], [-4.618, 9.236, -0.544], [4.618, 3.079, -0.544], [-1.539, 3.079, -0.544], [-1.539, 6.157, -0.544], [-1.539, 9.236, -0.544], [1.539, 3.079, -0.544], [1.539, 6.157, -0.544], [3.079, 6.157, 0.544], [-3.079, 6.157, 0.544], [0.0, 9.236, 0.544], [0.0, 0.0, 0.544], [0.0, 3.079, 0.544], [0.0, 6.157, 0.544], [-3.079, 9.236, 0.544], [3.079, 3.079, 0.544], [3.079, 7.696, 1.633], [-3.079, 7.696, 1.633], [0.0, 10.775, 1.633], [0.0, 1.539, 1.633], [0.0, 4.618, 1.633], [0.0, 7.696, 1.633], [3.079, 1.539, 1.633], [3.079, 4.618, 1.633], [4.618, 4.618, 2.721], [-1.539, 4.618, 2.721], [1.539, 7.696, 2.721], [-4.618, 7.696, 2.721], [1.539, 1.539, 2.721], [1.539, 4.618, 2.721], [-1.539, 7.696, 2.721], [-1.539, 10.775, 2.721], [-1.539, 3.079, 3.81], [-1.539, 6.157, 3.81], [1.539, 9.236, 3.81], [-4.618, 9.236, 3.81], [1.539, 3.079, 3.81], [1.539, 6.157, 3.81], [-1.539, 9.236, 3.81], [4.618, 3.079, 3.81], [-0.004, -0.003, 4.9], [-0.001, 3.073, 4.9], [3.078, 6.156, 4.9], [-3.076, 6.158, 4.897], [-3.081, 9.231, 4.9], [3.08, 3.076, 4.904], [0.001, 6.156, 4.897], [-0.003, 9.233, 4.891], [-0.002, 7.698, 5.978], [-0.011, 10.767, 5.976], [0.007, 4.61, 5.986], [-3.072, 4.618, 5.984], [3.071, 1.533, 5.992], [-3.079, 7.694, 5.99], [-0.007, 1.535, 5.999], [3.082, 4.618, 6.0], [1.54, 4.616, 7.081], [1.537, 7.713, 7.063], [-4.636, 7.677, 7.066], [1.53, 1.519, 7.085], [-1.53, 4.623, 7.069], [-1.542, 10.752, 7.073], [-1.531, 7.697, 7.077], [4.615, 4.613, 7.1], [1.523, 6.168, 8.123], [-4.626, 9.21, 8.153], [1.538, 3.059, 8.188], [-1.537, 6.15, 8.154], [1.522, 9.238, 8.157], [4.589, 3.054, 8.156], [-1.516, 9.224, 8.184], [-1.512, 3.096, 8.193], [3.053, 6.24, 9.214], [-0.044, 12.206, 9.234], [-3.087, 6.187, 9.219], [-3.057, 9.178, 9.234], [-0.009, 6.196, 9.249], [3.057, 2.922, 9.288], [0.05, 3.187, 9.313], [0.016, 9.225, 9.354], [2.984, 7.763, 10.282], [-3.059, 7.636, 10.399], [-0.046, 7.675, 10.392], [2.899, 1.399, 10.389], [0.016, 10.76, 10.383], [0.233, 4.721, 10.403], [3.348, 4.623, 11.02], [-0.408, 1.531, 11.22], [-4.482, 8.967, 11.442], [-1.497, 4.164, 11.527], [1.353, 6.455, 11.588], [-1.626, 11.325, 11.665], [-3.633, 6.07, 11.815], [-1.424, 7.892, 12.048], [1.447, 3.18, 12.306], [-0.414, 5.727, 13.655], [-3.341, 10.259, 13.74], [-3.952, 7.618, 13.902], [-0.854, 3.017, 13.96], [0.178, 0.42, 14.144], [3.7, 3.372, 14.151], [0.587, 7.985, 14.121], [-0.782, 10.093, 14.1], [-2.946, 4.962, 14.292], [2.135, 5.416, 14.169], [-1.63, 7.511, 15.745], [1.459, 2.901, 15.726], [-3.778, 9.272, 16.055], [-0.653, 4.689, 16.066], [1.063, 9.885, 16.253], [4.093, 5.288, 16.235], [-1.859, 11.122, 16.697], [1.226, 6.581, 16.738], [0.104, 0.732, 16.9], [-2.922, 5.36, 17.001], [2.247, 4.231, 17.957], [-0.781, 8.824, 17.958], [2.082, 1.532, 18.357], [-0.944, 6.169, 18.397], [-0.164, 3.288, 18.668], [-3.218, 7.951, 18.653], [0.264, 11.048, 18.734], [3.321, 6.415, 18.767], [4.651, 3.831, 18.899], [1.594, 8.473, 18.946], [-1.986, 10.56, 20.215], [1.112, 5.99, 20.328], [2.132, 3.23, 20.454], [-0.975, 7.855, 20.492], [0.737, 0.775, 20.72], [-2.309, 5.348, 20.716], [3.96, 5.036, 21.369], [0.854, 9.712, 21.346], [-0.15, 3.743, 21.336], [-3.296, 8.466, 21.398], [2.061, 7.344, 22.551], [5.1, 2.666, 22.352]]}}, {"contact_face": "(111)", "contact_strains_percent": [4.1, -6.7], "area_angstrom2": 75.8, "formula": "C72Ga40Hf30Si80", "electron_barrier_eV": 0.47, "hole_barrier_eV": 1.76, "interface_energy_J_per_m2": 2.18, "rough_electron_barriers_at_the_semiconductors_upper_and_lower_faces_from_the_field_in_its_middle_eV": [0.41, 0.52], "k_mesh": [4, 2, 1], "largest_force_eV_per_angstrom": 0.102, "relaxation_settled": true, "thickest_mixed_layer_angstrom": 0.0, "contact_atoms": 70, "contact_atoms_over_3.6_angstrom_from_the_semiconductors": 50, "structure_from_the_learned_potential": {"lattice_angstrom": [[-3.079, 6.157, 0.0], [-9.236, -6.157, 0.0], [2.82, 1.897, 37.98]], "species": ["Ga", "Ga", "Hf", "Hf", "Ga", "Ga", "Ga", "Ga", "Hf", "Ga", "Hf", "Ga", "Hf", "Hf", "Hf", "Ga", "Ga", "Hf", "Si", "Si", "Si", "Si", "Si", "Si", "Si", "Si", "C", "C", "C", "C", "C", "C", "C", "C", "Si", "Si", "Si", "Si", "Si", "Si", "Si", "Si", "C", "C", "C", "C", "C", "C", "C", "C", "Si", "Si", "Si", "Si", "Si", "Si", "Si", "Si", "C", "C", "C", "C", "C", "C", "C", "C", "Si", "Si", "Si", "Si", "Si", "Si", "Si", "Si", "C", "C", "C", "C", "C", "C", "C", "C", "Si", "Si", "Si", "Si", "Si", "Si", "Si", "Si", "C", "C", "C", "C", "C", "C", "C", "C", "Si", "Si", "Si", "Si", "Si", "Si", "Si", "Si", "C", "C", "C", "C", "C", "C", "C", "C", "Si", "Si", "Si", "Si", "Si", "Si", "Si", "Si", "C", "C", "C", "C", "C", "C", "C", "C", "Si", "Si", "Si", "Si", "Si", "Si", "Si", "Si", "C", "C", "C", "C", "C", "C", "C", "C", "Si", "Si", "Si", "Si", "Si", "Si", "Si", "Si", "C", "C", "C", "C", "C", "C", "C", "C", "Si", "Si", "Si", "Si", "Si", "Si", "Si", "Si", "Hf", "Hf", "Ga", "Hf", "Hf", "Ga", "Hf", "Ga", "Hf", "Ga", "Ga", "Ga", "Ga", "Ga", "Hf", "Hf", "Ga", "Ga", "Ga", "Ga", "Hf", "Hf", "Ga", "Ga", "Hf", "Hf", "Hf", "Hf", "Ga", "Ga", "Ga", "Ga", "Ga", "Ga", "Hf", "Hf", "Ga", "Ga", "Ga", "Ga", "Hf", "Hf", "Ga", "Ga", "Hf", "Hf", "Hf", "Hf", "Ga", "Ga", "Ga", "Ga"], "cartesian_positions_angstrom": [[-1.338, -0.378, -15.18], [-6.023, -3.327, -15.183], [-10.844, 0.524, -15.023], [-6.376, 3.595, -14.89], [-10.866, -2.156, -14.944], [-8.104, -0.74, -14.742], [-3.778, 2.447, -14.757], [-6.097, 0.947, -14.46], [-1.191, 1.742, -13.376], [-7.742, -3.385, -13.165], [-5.777, -1.46, -12.99], [-2.95, -0.575, -12.913], [-3.431, 4.482, -12.851], [-8.474, 1.412, -12.854], [-9.467, -1.497, -12.589], [-11.286, 0.542, -12.26], [-3.584, 1.771, -12.166], [-6.207, 3.062, -11.609], [-1.615, 1.583, -10.48], [-7.603, -1.497, -10.461], [-4.934, -1.483, -10.369], [-10.97, -1.528, -10.365], [-4.368, 4.667, -10.347], [-7.284, -4.64, -10.28], [-7.873, 1.473, -10.254], [-4.705, 1.481, -10.174], [-1.541, 0.059, -9.315], [-7.664, -3.062, -9.319], [-4.587, -3.04, -9.302], [-1.558, 3.062, -9.295], [-4.666, 3.116, -9.245], [-10.76, -0.006, -9.222], [-7.68, -0.052, -9.206], [-4.645, -0.045, -9.188], [-9.228, -3.081, -8.231], [-3.063, 0.0, -8.183], [-9.234, -6.117, -8.189], [-3.077, 3.08, -8.186], [-6.149, -3.066, -8.184], [-9.228, -0.042, -8.147], [-6.178, 3.116, -8.146], [-6.181, -0.009, -8.111], [-3.085, 4.632, -7.106], [-9.237, -4.596, -7.099], [-3.084, 1.543, -7.096], [-9.23, 1.539, -7.096], [-9.232, -1.574, -7.08], [-6.167, 1.56, -7.075], [-3.075, -1.52, -7.07], [-6.154, -1.554, -7.056], [-10.778, -1.544, -6.0], [-7.698, -4.614, -6.0], [-1.538, 1.55, -5.999], [-4.609, 4.626, -5.99], [-4.618, 1.548, -5.99], [-7.704, 1.544, -5.984], [-7.701, -1.557, -5.98], [-4.615, -1.534, -5.975], [-4.616, 3.085, -4.902], [-1.538, 0.008, -4.905], [-10.78, -3.076, -4.902], [-10.775, -0.001, -4.911], [-7.697, -3.087, -4.894], [-7.699, -0.003, -4.904], [-4.617, -3.077, -4.895], [-4.619, 0.008, -4.9], [-3.079, 0.0, -3.81], [-3.079, 3.079, -3.81], [-9.236, -6.157, -3.81], [-9.236, -3.079, -3.81], [-9.236, 0.0, -3.81], [-6.157, -3.079, -3.81], [-6.157, 0.0, -3.81], [-6.157, 3.079, -3.81], [-3.079, 1.539, -2.721], [-3.079, 4.618, -2.721], [-9.236, -4.618, -2.721], [-9.236, -1.539, -2.721], [-9.236, 1.539, -2.721], [-6.157, -1.539, -2.721], [-6.157, 1.539, -2.721], [-3.079, -1.539, -2.721], [-4.618, 4.618, -1.633], [-1.539, 1.539, -1.633], [-10.775, -1.539, -1.633], [-7.696, -4.618, -1.633], [-7.696, -1.539, -1.633], [-7.696, 1.539, -1.633], [-4.618, -1.539, -1.633], [-4.618, 1.539, -1.633], [-1.539, 0.0, -0.544], [-10.775, -3.079, -0.544], [-10.775, 0.0, -0.544], [-7.696, -3.079, -0.544], [-7.696, 0.0, -0.544], [-4.618, -3.079, -0.544], [-4.618, 0.0, -0.544], [-4.618, 3.079, -0.544], [-3.079, 3.079, 0.544], [-9.236, -6.157, 0.544], [-9.236, -3.079, 0.544], [-9.236, 0.0, 0.544], [-6.157, -3.079, 0.544], [-6.157, 0.0, 0.544], [-6.157, 3.079, 0.544], [-3.079, 0.0, 0.544], [-3.079, 4.618, 1.633], [-9.236, -4.618, 1.633], [-9.236, -1.539, 1.633], [-9.236, 1.539, 1.633], [-6.157, -1.539, 1.633], [-6.157, 1.539, 1.633], [-3.079, -1.539, 1.633], [-3.079, 1.539, 1.633], [-1.539, 1.539, 2.721], [-10.775, -1.539, 2.721], [-7.696, -4.618, 2.721], [-7.696, -1.539, 2.721], [-7.696, 1.539, 2.721], [-4.618, -1.539, 2.721], [-4.618, 1.539, 2.721], [-4.618, 4.618, 2.721], [-10.775, -3.079, 3.81], [-10.775, 0.0, 3.81], [-7.696, -3.079, 3.81], [-7.696, 0.0, 3.81], [-4.618, -3.079, 3.81], [-4.618, 0.0, 3.81], [-4.618, 3.079, 3.81], [-1.539, 0.0, 3.81], [-9.227, -6.16, 4.895], [-9.231, -3.075, 4.906], [-9.236, -0.008, 4.901], [-6.162, -3.075, 4.899], [-6.161, -0.01, 4.9], [-6.161, 3.08, 4.886], [-3.082, -0.005, 4.895], [-3.072, 3.08, 4.896], [-6.166, 1.546, 5.97], [-9.244, 1.536, 5.978], [-9.219, -4.629, 5.99], [-3.084, -1.546, 5.993], [-3.076, 1.538, 5.99], [-6.177, -1.545, 6.011], [-3.063, 4.619, 6.001], [-9.227, -1.541, 6.016], [-7.708, 1.527, 7.046], [-4.639, 1.554, 7.047], [-4.614, 4.615, 7.052], [-1.52, 1.514, 7.057], [-4.63, -1.557, 7.082], [-7.68, -4.602, 7.088], [-10.759, -1.534, 7.105], [-7.703, -1.547, 7.149], [-4.645, 0.007, 8.101], [-4.665, -3.112, 8.135], [-10.739, -3.104, 8.124], [-7.693, 0.02, 8.191], [-4.632, 3.117, 8.183], [-1.528, -0.048, 8.181], [-10.731, 0.014, 8.191], [-7.699, -3.094, 8.254], [-3.016, 2.719, 9.15], [-3.147, 0.329, 9.164], [-6.255, 2.832, 9.213], [-6.131, 0.191, 9.246], [-9.18, -5.857, 9.236], [-9.2, 0.323, 9.321], [-9.266, -3.293, 9.323], [-6.138, -3.291, 9.355], [-4.618, 4.622, 10.252], [-10.551, -1.368, 11.115], [-7.547, -0.399, 11.411], [-5.837, 1.696, 11.521], [-5.147, -1.762, 11.514], [-3.084, 2.652, 11.637], [-9.685, -4.915, 11.686], [-3.193, 0.155, 11.677], [-9.282, 1.544, 11.944], [-8.146, -2.716, 11.882], [-3.522, 4.828, 13.008], [-7.217, 2.743, 13.64], [-9.234, -0.696, 13.642], [-4.396, 2.212, 13.866], [-10.749, -3.007, 14.022], [-6.413, 0.161, 14.117], [-6.446, -2.531, 14.075], [-3.807, -0.915, 14.107], [-8.278, -4.429, 14.184], [-1.595, 0.508, 14.255], [-4.359, 4.433, 15.754], [-8.943, 1.376, 15.624], [-6.114, 2.32, 16.0], [-10.868, -0.667, 15.716], [-3.63, 0.973, 16.182], [-8.391, -2.066, 16.035], [-4.913, -1.909, 16.588], [-9.509, -5.025, 16.767], [-6.856, 0.032, 16.83], [-2.068, 3.186, 16.735], [-7.217, -3.872, 17.817], [-2.61, -0.853, 17.978], [-7.648, 2.041, 18.24], [-2.989, 5.022, 18.322], [-9.465, -0.216, 18.432], [-4.819, 2.83, 18.603], [-4.828, 0.155, 18.659], [-9.448, -2.874, 18.674], [-6.89, -1.531, 18.798], [-2.251, 1.597, 18.777], [-4.376, -2.083, 20.173], [-9.039, -5.16, 20.152], [-9.344, 1.993, 20.332], [-4.684, 5.05, 20.446], [-6.851, 0.675, 20.57], [-2.271, 3.682, 20.727], [-8.114, -2.367, 21.202], [-3.402, 0.79, 21.17], [-9.871, -0.3, 21.155], [-5.221, 2.812, 21.391], [-1.086, 1.885, 22.467], [-5.823, -1.217, 22.35]]}, "structure_relaxed_in_r2scan": {"lattice_angstrom": [[-3.079, 6.157, 0.0], [-9.236, -6.157, 0.0], [2.791, 1.881, 38.062]], "species": ["Ga", "Ga", "Hf", "Hf", "Ga", "Ga", "Ga", "Ga", "Hf", "Ga", "Hf", "Ga", "Hf", "Hf", "Hf", "Ga", "Ga", "Hf", "Si", "Si", "Si", "Si", "Si", "Si", "Si", "Si", "C", "C", "C", "C", "C", "C", "C", "C", "Si", "Si", "Si", "Si", "Si", "Si", "Si", "Si", "C", "C", "C", "C", "C", "C", "C", "C", "Si", "Si", "Si", "Si", "Si", "Si", "Si", "Si", "C", "C", "C", "C", "C", "C", "C", "C", "Si", "Si", "Si", "Si", "Si", "Si", "Si", "Si", "C", "C", "C", "C", "C", "C", "C", "C", "Si", "Si", "Si", "Si", "Si", "Si", "Si", "Si", "C", "C", "C", "C", "C", "C", "C", "C", "Si", "Si", "Si", "Si", "Si", "Si", "Si", "Si", "C", "C", "C", "C", "C", "C", "C", "C", "Si", "Si", "Si", "Si", "Si", "Si", "Si", "Si", "C", "C", "C", "C", "C", "C", "C", "C", "Si", "Si", "Si", "Si", "Si", "Si", "Si", "Si", "C", "C", "C", "C", "C", "C", "C", "C", "Si", "Si", "Si", "Si", "Si", "Si", "Si", "Si", "C", "C", "C", "C", "C", "C", "C", "C", "Si", "Si", "Si", "Si", "Si", "Si", "Si", "Si", "Hf", "Hf", "Ga", "Hf", "Hf", "Ga", "Hf", "Ga", "Hf", "Ga", "Ga", "Ga", "Ga", "Ga", "Hf", "Hf", "Ga", "Ga", "Ga", "Ga", "Hf", "Hf", "Ga", "Ga", "Hf", "Hf", "Hf", "Hf", "Ga", "Ga", "Ga", "Ga", "Ga", "Ga", "Hf", "Hf", "Ga", "Ga", "Ga", "Ga", "Hf", "Hf", "Ga", "Ga", "Hf", "Hf", "Hf", "Hf", "Ga", "Ga", "Ga", "Ga"], "cartesian_positions_angstrom": [[-1.286, -0.36, -15.167], [-6.013, -3.24, -15.232], [-10.814, 0.599, -15.026], [-6.347, 3.641, -14.863], [-10.83, -2.049, -14.964], [-8.097, -0.744, -14.756], [-3.759, 2.519, -14.842], [-6.102, 0.951, -14.669], [-1.213, 1.832, -13.387], [-7.74, -3.288, -13.207], [-5.758, -1.343, -12.961], [-2.916, -0.55, -12.903], [-3.403, 4.481, -12.82], [-8.393, 1.518, -12.96], [-9.43, -1.361, -12.556], [-11.311, 0.666, -12.303], [-3.725, 1.776, -12.348], [-6.168, 3.096, -11.584], [-1.813, 1.577, -10.441], [-7.619, -1.49, -10.44], [-4.926, -1.482, -10.354], [-10.954, -1.535, -10.363], [-4.343, 4.673, -10.322], [-7.313, -4.668, -10.296], [-7.937, 1.471, -10.29], [-4.346, 1.495, -10.146], [-1.543, 0.04, -9.28], [-7.662, -3.073, -9.327], [-4.592, -3.055, -9.298], [-1.567, 3.079, -9.276], [-4.662, 3.113, -9.252], [-10.756, -0.022, -9.215], [-7.684, -0.031, -9.206], [-4.642, -0.039, -9.183], [-9.23, -3.088, -8.238], [-3.061, -0.031, -8.16], [-9.232, -6.115, -8.181], [-3.068, 3.086, -8.16], [-6.159, -3.069, -8.182], [-9.228, -0.045, -8.141], [-6.175, 3.097, -8.151], [-6.178, 0.008, -8.126], [-3.082, 4.634, -7.09], [-9.235, -4.597, -7.09], [-3.085, 1.534, -7.086], [-9.232, 1.539, -7.09], [-9.231, -1.578, -7.079], [-6.162, 1.557, -7.066], [-3.075, -1.544, -7.055], [-6.156, -1.547, -7.064], [-10.773, -1.546, -5.994], [-7.697, -4.612, -5.998], [-1.538, 1.544, -5.996], [-4.608, 4.62, -5.985], [-4.616, 1.545, -5.985], [-7.703, 1.541, -5.985], [-7.702, -1.556, -5.985], [-4.621, -1.541, -5.978], [-4.615, 3.082, -4.895], [-1.538, 0.002, -4.901], [-10.779, -3.081, -4.899], [-10.774, 0.0, -4.907], [-7.695, -3.084, -4.893], [-7.698, -0.004, -4.902], [-4.619, -3.08, -4.893], [-4.62, 0.003, -4.898], [-3.079, 0.0, -3.81], [-3.079, 3.079, -3.81], [-9.236, -6.157, -3.81], [-9.236, -3.079, -3.81], [-9.236, 0.0, -3.81], [-6.157, -3.079, -3.81], [-6.157, 0.0, -3.81], [-6.157, 3.079, -3.81], [-3.079, 1.539, -2.721], [-3.079, 4.618, -2.721], [-9.236, -4.618, -2.721], [-9.236, -1.539, -2.721], [-9.236, 1.539, -2.721], [-6.157, -1.539, -2.721], [-6.157, 1.539, -2.721], [-3.079, -1.539, -2.721], [-4.618, 4.618, -1.633], [-1.539, 1.539, -1.633], [-10.775, -1.539, -1.633], [-7.696, -4.618, -1.633], [-7.696, -1.539, -1.633], [-7.696, 1.539, -1.633], [-4.618, -1.539, -1.633], [-4.618, 1.539, -1.633], [-1.539, 0.0, -0.544], [-10.775, -3.079, -0.544], [-10.775, 0.0, -0.544], [-7.696, -3.079, -0.544], [-7.696, 0.0, -0.544], [-4.618, -3.079, -0.544], [-4.618, 0.0, -0.544], [-4.618, 3.079, -0.544], [-3.079, 3.079, 0.544], [-9.236, -6.157, 0.544], [-9.236, -3.079, 0.544], [-9.236, 0.0, 0.544], [-6.157, -3.079, 0.544], [-6.157, 0.0, 0.544], [-6.157, 3.079, 0.544], [-3.079, 0.0, 0.544], [-3.079, 4.618, 1.633], [-9.236, -4.618, 1.633], [-9.236, -1.539, 1.633], [-9.236, 1.539, 1.633], [-6.157, -1.539, 1.633], [-6.157, 1.539, 1.633], [-3.079, -1.539, 1.633], [-3.079, 1.539, 1.633], [-1.539, 1.539, 2.721], [-10.775, -1.539, 2.721], [-7.696, -4.618, 2.721], [-7.696, -1.539, 2.721], [-7.696, 1.539, 2.721], [-4.618, -1.539, 2.721], [-4.618, 1.539, 2.721], [-4.618, 4.618, 2.721], [-10.775, -3.079, 3.81], [-10.775, 0.0, 3.81], [-7.696, -3.079, 3.81], [-7.696, 0.0, 3.81], [-4.618, -3.079, 3.81], [-4.618, 0.0, 3.81], [-4.618, 3.079, 3.81], [-1.539, 0.0, 3.81], [-9.23, -6.16, 4.895], [-9.233, -3.068, 4.903], [-9.235, -0.006, 4.901], [-6.161, -3.068, 4.9], [-6.161, -0.009, 4.904], [-6.161, 3.083, 4.891], [-3.082, -0.007, 4.898], [-3.073, 3.081, 4.897], [-6.167, 1.547, 5.969], [-9.242, 1.544, 5.969], [-9.222, -4.619, 5.975], [-3.083, -1.545, 5.996], [-3.077, 1.537, 5.986], [-6.173, -1.543, 6.013], [-3.068, 4.619, 5.993], [-9.225, -1.536, 6.008], [-7.712, 1.529, 7.049], [-4.636, 1.545, 7.046], [-4.611, 4.619, 7.06], [-1.518, 1.53, 7.049], [-4.63, -1.553, 7.094], [-7.683, -4.592, 7.069], [-10.76, -1.525, 7.093], [-7.705, -1.539, 7.153], [-4.64, 0.011, 8.113], [-4.653, -3.107, 8.145], [-10.746, -3.088, 8.113], [-7.704, 0.026, 8.199], [-4.637, 3.109, 8.184], [-1.51, -0.029, 8.171], [-10.74, 0.029, 8.157], [-7.699, -3.093, 8.242], [-3.02, 2.745, 9.176], [-3.124, 0.353, 9.167], [-6.238, 2.794, 9.217], [-6.14, 0.204, 9.252], [-9.158, -5.865, 9.251], [-9.237, 0.318, 9.322], [-9.268, -3.301, 9.312], [-6.136, -3.311, 9.354], [-4.645, 4.667, 10.323], [-10.55, -1.464, 11.108], [-7.604, -0.421, 11.447], [-5.858, 1.66, 11.532], [-5.235, -1.761, 11.56], [-3.198, 2.656, 11.669], [-9.815, -4.873, 11.638], [-3.248, 0.132, 11.698], [-9.341, 1.5, 11.895], [-8.189, -2.743, 11.964], [-3.271, 4.95, 13.045], [-7.255, 2.641, 13.631], [-9.265, -0.727, 13.652], [-4.444, 2.193, 13.886], [-10.793, -3.075, 14.059], [-6.354, 0.095, 14.139], [-6.452, -2.596, 14.076], [-3.792, -1.052, 14.152], [-8.288, -4.514, 14.17], [-1.607, 0.436, 14.227], [-4.344, 4.392, 15.754], [-8.963, 1.318, 15.663], [-6.126, 2.293, 16.013], [-10.891, -0.722, 15.761], [-3.639, 0.922, 16.159], [-8.367, -2.106, 16.041], [-4.925, -1.961, 16.66], [-9.517, -5.052, 16.783], [-6.847, -0.008, 16.843], [-2.093, 3.131, 16.782], [-7.218, -3.905, 17.822], [-2.618, -0.886, 17.964], [-7.646, 1.996, 18.281], [-3.003, 5.009, 18.338], [-9.461, -0.235, 18.479], [-4.825, 2.819, 18.663], [-4.86, 0.148, 18.66], [-9.451, -2.895, 18.699], [-6.918, -1.568, 18.854], [-2.257, 1.545, 18.812], [-4.383, -2.074, 20.189], [-9.043, -5.167, 20.195], [-9.379, 2.033, 20.347], [-4.709, 5.085, 20.456], [-6.863, 0.692, 20.607], [-2.255, 3.705, 20.723], [-8.145, -2.359, 21.316], [-3.446, 0.818, 21.21], [-9.878, -0.272, 21.17], [-5.267, 2.836, 21.433], [-1.063, 1.917, 22.488], [-5.84, -1.21, 22.353]]}}], "notes_on_the_results": {"notes": ["the search could add or remove atoms at the chemical potentials given, as if from a reservoir, and the interface energy includes what that gained; had the two crystals been their only source, with pure elements left over, the same cells would give 2.63 J/m², or less if those elements reacted in turn"]}, "run_times": ["structure search with the learned potential PET-MAD, 2 runs (222 to 227 atoms): 944 to 1,080 s each on 16 vCPUs (AMD EPYC).", "r²SCAN relaxation in our DFT code, 2 runs (222 to 227 atoms): 607 to 890 s each on 16 vCPUs (Intel Xeon).", "r²SCAN single point in our DFT code (227 atoms): 1,026 s on 16 vCPUs (AMD EPYC).", "r²SCAN single point in our DFT code (222 atoms): 189 s on 16 vCPUs (Intel Xeon)."]}